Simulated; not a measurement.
{"formula": "Li2PtIn", "space_group": "F-43m", "property": "relaxed structure and formation energy", "method": {"name": "r²SCAN", "program": "our DFT code", "known_error": "On alloys and other crystals with few anions or none in our tests, it missed measured formation enthalpies by 0.05 eV per atom and volumes by 1.5% on average. Its competing phases and elements may have used one too. Put on one zero, their energies agreed within 0.13 meV per atom in nine of ten, but about one magnetic run in fifty ended in another state."}, "notes": ["A learned potential took the relaxation's first steps, and DFT finished it. No distortion of lower symmetry was looked for, except any that an order of spins or orbitals brings, so the crystal may be unstable against one.", "The values with spin–orbit coupling rest on a further run, with no atom moved. All the others leave it out. In our tests on six compounds, our DFT code and VASP differed by 0.01 eV per atom on average in the coupling's effect on the formation energy.", "The hull is built from a list of measured and predicted phases of these elements, in the same method. Most of those were relaxed by a learned potential and then loosely by DFT, which in a few left the potential's cell as it was.", "In our tests the cohesive energies of 22 transition metals missed by 0.4 eV per atom on average, and a compound carries its elements' errors in proportion.", "The states at the Fermi level are averaged over about 0.1 eV.", "A label such as Li1 counts that element's sites, in the structure's order.", "The formation energy is relative to bcc Li, fcc Pt and tetragonal In."], "structure": {"cell": {"a": 6.327}, "sites": [["Li", "4a", 0, 0, 0], ["Li", "4c", 0.25, 0.25, 0.25], ["Pt", "4b", 0.5, 0.5, 0.5], ["In", "4d", 0.75, 0.75, 0.75]], "relaxed_in": "r²SCAN", "before_relaxation": {"source": "a calculated one from the Materials Project", "space_group": "F-43m", "cell": {"a": 6.33}, "sites": [["Li", "4a", 0, 0, 0], ["Li", "4c", 0.25, 0.25, 0.25], ["Pt", "4b", 0.5, 0.5, 0.5], ["In", "4d", 0.75, 0.75, 0.75]]}}, "values": {"formation_energy_eV_per_atom": -0.631, "energy_above_hull_meV_per_atom": 0, "cohesive_energy_eV_per_atom": 3.44, "band_gap_eV": 0.0, "states_at_fermi_level_per_eV_per_atom": 0.34, "unenhanced_sommerfeld_coefficient_mJ_per_K2_per_mol_of_atoms": 0.8, "density_g_per_cm3": 8.49, "volume_Å3_per_atom": 15.83, "magnetic_order": "none", "formation_energy_with_spin_orbit_eV_per_atom": -0.613, "band_gap_with_spin_orbit_eV": 0.0, "states_at_fermi_level_with_spin_orbit_per_eV_per_atom": 0.34, "dimensions_of_bonding": 3, "is_polar": false, "nearest_neighbours_Å": {"Li–In": 2.74, "Li–Pt": 2.74}, "neighbours": {"Li1": "4 In at 2.74 Å, 4 Li at 2.74 Å and 6 Pt at 3.16 Å", "Li2": "4 Pt at 2.74 Å, 4 Li at 2.74 Å and 6 In at 3.16 Å", "Pt": "10 Li (4 at 2.74 and 6 at 3.16 Å) and 4 In at 2.74 Å", "In": "10 Li (4 at 2.74 and 6 at 3.16 Å) and 4 Pt at 2.74 Å"}, "lowest_mixture_of_other_formulas": [{"formula": "Li3Pt2In3", "space_group": "R3m", "share_of_atoms": 0.571, "formation_energy_eV_per_atom": -0.64, "structure_is_from": "Alexandria"}, {"formula": "Li2Pt", "space_group": "P6/mmm", "share_of_atoms": 0.214, "formation_energy_eV_per_atom": -0.557, "structure_is_from": "the Materials Project"}, {"formula": "Li4PtIn", "space_group": "P6/mmm", "share_of_atoms": 0.214, "formation_energy_eV_per_atom": -0.459, "structure_is_from": "Alexandria"}], "energy_above_that_mixture_meV_per_atom": -48}, "notes_on_the_results": {"notes": ["Learned potentials relaxed some other structures of this formula and put them higher, and DFT didn't calculate them. The nearest is in space group Fm-3m, and is estimated to lie about 95 meV per atom higher.", "The relaxed crystal is itself among the listed phases, one from the Materials Project, and the Materials Project or the COD lists a sample in its space group.", "No lower state came from starting with parallel or opposed spins."]}, "run_times": {"relaxation_and_ground_state": ["Our DFT code, r²SCAN single point, 6 runs: from 5 s (4 atoms, 8×8×8 k-mesh, spin-polarised, light settings) to 10 s (8 atoms, 256 k-points, spin-polarised, light settings) on 4 vCPUs (AMD EPYC), summing to 40 s.", "Our DFT code, r²SCAN relaxation, 2 runs (4 atoms, 4 steps): 7 s (9×9×9 k-mesh) and 13 s (15×15×15 k-mesh) on 4 vCPUs (AMD EPYC).", "Our DFT code, r²SCAN single point with band energies (4 atoms, 9×9×9 k-mesh, bands at 132 k-points): 8 s on 4 vCPUs (AMD EPYC).", "Our DFT code, r²SCAN single point with density of states (4 atoms, 13×13×13 k-mesh): 7 s on 4 vCPUs (AMD EPYC).", "Our DFT code, r²SCAN+SOC single point with density of states (4 atoms, 13×13×13 k-mesh): 8 s on 16 vCPUs (AMD EPYC).", "Together these used 7.1 vCPU-minutes."]}}